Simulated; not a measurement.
{"formula": "ZnSc2O4", "space_group": "Fd-3m", "property": "Seebeck coefficient against doping and temperature", "of": {"carriers": "electrons"}, "method": {"name": "Boltzmann equation at a constant relaxation time, on HSE06's bands with spin–orbit coupling, as our own script fitted them to its levels and r²SCAN's", "program": "The DFT code and BoltzTraP2 26.3.1"}, "notes": ["BoltzTraP2 interpolated the bands from 52 k-points that symmetry leaves distinct, and misses further points near the edges by about 1 meV.", "Each mass is that of one parabolic band with as many electrons and the same conductivity or Seebeck coefficient.", "While one sign of carrier conducts, the coefficient depends on how the relaxation time changes with energy, and not on its length. The second set of values has scattering in proportion to the density of states, which in doped crystals missed measurements by more, nearly always falling short, and sometimes had the wrong sign.", "The highest power factor is sought among the dopings of 10¹⁷ to 10²¹ per cm³ that give the coefficient the carriers' own sign, and leave the Fermi level within 0.5 eV of the gap.", "Doping only moves the Fermi level in the static crystal's bands, which is crude at 10²¹ per cm³. Phonon drag and polarons are left out, and whether the crystal can be so doped or so heated isn't calculated.", "The remaining notes are on the crystal's structure and ground state.", "The gap in r²SCAN is typically 20 to 30% too narrow, by our tests."], "caution": "Some of these results are doubtful; see the notes after them.", "structure": {"origin_choice": 2, "cell": {"a": 8.727}, "sites": [["Zn", "8a", 0.125, 0.125, 0.125], ["Sc", "16d", 0.5, 0.5, 0.5], ["O", "32e", 0.2587, 0.2587, 0.2587]], "relaxed_in": "r²SCAN", "starting_structure": "a calculated one from the Open Quantum Materials Database"}, "values": {"net_doping_per_cm3": [1e+18, 1e+19, 1e+20, 1e+21], "seebeck_coefficient_microvolt_per_K": {"300 K": [-393, -204, -64, null], "600 K": [-484, -289, -119, null], "900 K": [-539, -343, -161, null]}, "seebeck_coefficient_with_scattering_by_density_of_states_microvolt_per_K": {"300 K": [-342, -159, -38, null], "600 K": [-432, -239, -77, null], "900 K": [-484, -288, -111, null]}, "conductivity_over_relaxation_time_1e18_per_ohm_m_s": {"300 K": [0.06, 0.59, 5.5, null], "600 K": [0.057, 0.56, 5.3, null], "900 K": [0.054, 0.53, 5.1, null]}, "fermi_level_above_the_conduction_band_bottom_eV": {"300 K": [-0.05, 0.02, 0.16, null], "600 K": [-0.16, -0.04, 0.14, null], "900 K": [-0.29, -0.11, 0.12, null]}, "conductivity_mass_in_electron_masses": {"300 K": [0.47, 0.48, 0.52, null], "600 K": [0.5, 0.5, 0.53, null], "900 K": [0.53, 0.53, 0.56, null]}, "seebeck_mass_in_electron_masses": {"300 K": [0.46, 0.46, 0.47, null], "600 K": [0.47, 0.47, 0.48, null], "900 K": [0.48, 0.48, 0.49, null]}, "highest_power_factor_over_relaxation_time_1e10_W_per_m_K2_s": {"300 K": 2.8, "600 K": 7.5, "900 K": 13}, "doping_at_that_power_factor_per_cm3": {"300 K": 3e+19, "600 K": 8e+19, "900 K": 1e+20}, "seebeck_coefficient_at_that_power_factor_microvolt_per_K": {"300 K": -130, "600 K": -135, "900 K": -138}, "gap_of_these_bands_eV": 4.87}, "ground_state": {"method": "r²SCAN", "program": "dft", "energy_above_hull_meV_per_atom": 41, "magnetic_order": "none"}, "notes_on_the_results": {"notes": ["The bands are r²SCAN's, corrected by a fit to HSE06's own levels at 34 k-points. Near the edges the fit misses a point that is left out of it by about 1 meV, on average.", "The bands have a gap of 4.87 eV, against a gap of 3.66 eV in r²SCAN with spin–orbit coupling.", "Within 0.3 eV of their bottom, the conduction bands have minima at Γ (one valley).", "A null Seebeck coefficient at one doping is where the Fermi level would lie over 0.5 eV beyond the gap, which wasn't calculated."], "on_the_method": {"known_error": "In our only tests with gaps over 1 eV in r²SCAN, on three oxides and TiCoSb, whose gaps reach 2.2 eV, it fell short of all 14 measured coefficients, typically by a third."}}, "run_times": {"this_property": ["r²SCAN+SOC single point with band energies, 3 runs (14 atoms, 4×4×4 k-mesh): from 9 s (bands at 10 k-points) to 13 s (bands at 50 k-points) on 16 vCPUs (AMD EPYC), summing to 33 s.", "r²SCAN+SOC single point with band energies (14 atoms, 4×4×4 k-mesh, bands at 4 k-points): 14 s on 4 vCPUs (AMD EPYC).", "Gaussian-process model of a hybrid's correction to the bands, 3 runs: 1 to 2 s each on 4 vCPUs (AMD EPYC), summing to 5 s.", "HSE06+SOC single point with band energies, 2 runs (14 atoms, 3×3×3 k-mesh, light settings): 76 s (bands at 12 k-points) and 94 s (bands at 18 k-points) on 16 vCPUs (AMD EPYC).", "BoltzTraP2, band interpolation and Boltzmann transport (14 atoms, 12 bands, 52 irreducible k-points): 7 s on 4 vCPUs (AMD EPYC).", "BoltzTraP2, band interpolation and search for valleys (14 atoms, 12 bands, 52 irreducible k-points): 3 s on 4 vCPUs (AMD EPYC).", "Together these used 56 vCPU-minutes."]}}